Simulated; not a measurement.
{"formula": "Mo2Co3Ir3", "space_group": "Pm", "property": "electric field gradients and quadrupole couplings", "method": {"name": "r²SCAN", "program": "dft", "known_error": "These runs use the DFT code's usual PAW data, as the ground state did."}, "notes": ["The gradients are for atoms at rest. Vzz is the tensor's principal value of largest size. A coupling is the size of eQVzz/h, for the isotope's tabulated quadrupole moment Q (Stone, IAEA, INDC(NDS)-0833, 2021). A site's number counts its element's sites in the structure's order.", "Spin–orbit coupling is left out, which can move the gradients at and beside Ir. In our tests it moved some heavy elements' by next to nothing, and Bi's in Bi₂Se₃ by over half.", "The gradients are those of the magnetic state, whose order, uneven filling of the orbitals or slight distortion can give a site a gradient or an asymmetry that the structure's symmetry forbids. Where it makes a site's atoms differ, the largest is given. An NQR line leaves out the hyperfine field of that order, which would split it.", "The remaining notes are on the crystal's structure and ground state.", "r²SCAN puts the magnetic metals Cr, Fe and Co too low in energy beside many of their compounds, so one that has been made can seem unstable, most of all where that element is among its competing phases.", "r²SCAN can give a metal moments that are too large, or that the real one lacks, and can choose the wrong order."], "caution": "Some of these results are doubtful; see the notes after them.", "values": {"sites": {"Mo1": {"Vzz_1e21_V_per_m2": -4.93, "asymmetry": 0.84, "isotope": "95Mo", "quadrupole_coupling_size_MHz": 2.62, "highest_NQR_line_MHz": 0.713}, "Mo2": {"Vzz_1e21_V_per_m2": 1.96, "asymmetry": 0.23, "isotope": "95Mo", "quadrupole_coupling_size_MHz": 1.04, "highest_NQR_line_MHz": 0.31}, "Co1": {"Vzz_1e21_V_per_m2": -2.15, "asymmetry": 0.85, "isotope": "59Co", "quadrupole_coupling_size_MHz": 21.9, "highest_NQR_line_MHz": 4.33}, "Co2": {"Vzz_1e21_V_per_m2": -2.14, "asymmetry": 0.45, "isotope": "59Co", "quadrupole_coupling_size_MHz": 21.8, "highest_NQR_line_MHz": 4.56}, "Co3": {"Vzz_1e21_V_per_m2": -2.16, "asymmetry": 0.36, "isotope": "59Co", "quadrupole_coupling_size_MHz": 21.9, "highest_NQR_line_MHz": 4.63}, "Ir1": {"Vzz_1e21_V_per_m2": -8.41, "asymmetry": 0.42, "Vzz_axis": "along b", "isotope": "191Ir", "quadrupole_coupling_size_MHz": 166, "highest_NQR_line_MHz": 85.4}, "Ir2": {"Vzz_1e21_V_per_m2": 6.42, "asymmetry": 0.69, "Vzz_axis": "at 14° to its shortest bond (to Co)", "isotope": "191Ir", "quadrupole_coupling_size_MHz": 127, "highest_NQR_line_MHz": 68.2}, "Ir3": {"Vzz_1e21_V_per_m2": 8.91, "asymmetry": 0.29, "Vzz_axis": "at 25° to its shortest bond (to Mo)", "isotope": "191Ir", "quadrupole_coupling_size_MHz": 176, "highest_NQR_line_MHz": 89.1}}}, "structure": {"cell": {"a": 5.317, "b": 4.269, "c": 5.334, "beta": 119.45}, "sites": [["Mo", "1a", 0, 0, 0], ["Mo", "1b", 0.3208, 0.5, 0.6617], ["Co", "1a", 0.4804, 0, 0.9888], ["Co", "1a", 0.9883, 0, 0.4945], ["Co", "1b", 0.3277, 0.5, 0.1524], ["Ir", "1a", 0.483, 0, 0.4821], ["Ir", "1b", 0.8195, 0.5, 0.16], ["Ir", "1b", 0.8372, 0.5, 0.66]], "relaxed_in": "r²SCAN", "starting_structure": "a calculated one from the Open Quantum Materials Database"}, "ground_state": {"method": "r²SCAN", "program": "dft", "energy_above_hull_meV_per_atom": 70, "magnetic_order": "antiferromagnetic"}, "notes_on_the_results": {"notes": ["By Löwdin's projections in the DFT code, Ir1's d orbitals hold 7.94 electrons, and dxy + dx²−y² − (dxz + dyz)/2 − dz² is +0.03, with z along the axis of Vzz; Ir2's d orbitals hold 7.94 electrons, and dxy + dx²−y² − (dxz + dyz)/2 − dz² is −0.02, with z along the axis of Vzz; Ir3's d orbitals hold 7.88 electrons, and dxy + dx²−y² − (dxz + dyz)/2 − dz² is +0.01, with z along the axis of Vzz. These counts move charge from anions to cations, so they compare only between sites with like neighbours, and to about 0.03 electron. A positive imbalance makes Vzz more positive, but uneven p orbitals, which aren't counted, often outweigh it.", "The gradient at Ir1, Ir2 and Ir3 is less sure than the known error says.", "At Mo1, Mo2, Co1, Co2 and Co3, a coarser mesh of k-points may change the gradient by up to a quarter, or by 0.04 × 10²¹ V/m² where it is small.", "Where the asymmetry is near 1, Vzz's sign and axis say little."]}, "run_times": {"this_property": ["r²SCAN single point with electric field gradients (16 atoms, 880 k-points, spin-polarised): 3.1 min on 16 vCPUs (Intel Xeon).", "r²SCAN single point with electric field gradients on a coarser k-mesh as a check (16 atoms, 420 k-points, spin-polarised): 3.2 min on 16 vCPUs (Intel Xeon).", "r²SCAN single point (16 atoms, 420 k-points, spin-polarised): 1.9 min on 16 vCPUs (AMD EPYC).", "Together these used 2.2 vCPU-hours."]}}